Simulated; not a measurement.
{"material": "Pm-3m SrMg(110) on P6₃/mmc Nb₄AlC₃(0001)", "family": "joints between two conductors", "design": {"substrate": "Nb4AlC3", "film": "SrMg", "fit": 1}, "method": "One abrupt interface between two stoichiometric slabs in vacuum, at 0 K, with the film strained to the substrate. Indices are on the axes of each space group's standard setting. Each crystal was relaxed beforehand in r²SCAN+rVV10 in VASP. The learned potential PET-MAD ranked its faces and endings, and with D3 chose the arrangement, and but for magnetic metals and some other magnets set the film's thinning and inner displacements and each slab's far face, which DFT holds as they are. r²SCAN+rVV10 in our DFT code (PAW, 480 eV, dipole correction) relaxed up to 6 Å on each side of the interface, and the same atoms of each slab alone, for up to three pairs of endings. The values are those of the pair with the highest work of separation less the cost of its two cuts, which is the potential's less what the bare slabs gain in DFT.", "check_against_measurements": {"summary": "The works were compared with published values for 30 pairs. The 6 pairs of solid elements, whose values rest on estimated surface energies, were 0.27 J/m² off (root mean square), but the 24 of a metal on a carbide, nitride or boride, mostly measured as liquid drops and then raised by 28% (the median by which the solid metals' calculated surface energies exceed their liquids' measured surface tensions), were 1.3 J/m² too high on average, and their differences hardly beat predicting none (1.15 against 1.26 J/m²). The work functions of 41 faces, nearly all of elements, were 0.31 eV off, and 0.11 eV too low on average. Works between other compounds, and the distance, are unchecked. About a fifth of the library was added after this comparison: most of its magnets, ordered alloys and semimetals, every crystal of over 24 atoms, and those with Pr, Nd or a noble gas.", "properties": {"work of separation": {"bar": "missed, with an error in a change of 1.18 J/m², against a bar of 0.45 and 1.44 for predicting no change", "least_change_taken_as_resolved": "1.45 J/m²"}, "contact potential": {"bar": "missed, with an error in a change of 0.41 eV, against a bar of 0.30 and 0.82 for predicting no change", "least_change_taken_as_resolved": "0.45 eV"}}}, "warnings": ["Nothing tests how far the two crystals would react in time, or whether this interface could be grown. Other faces, endings or oxygen contents can give very different values."], "substrate": {"formula": "Nb4AlC3", "space_group": "P6_3/mmc", "lattice_lengths_A": [3.135, 3.135, 24.262], "face": "(0001)", "cells_in_the_ending": 1, "outer_planes_before_relaxing": "Nb, C at 1.2 Å, Nb at 2.5 Å", "on_the_relaxed_bare_face": "each element's outermost atom lies at a depth of 0.0 Å for Nb, 1.1 Å for C and 9.8 Å for Al", "bare_work_function_eV": 4.59}, "film": {"formula": "SrMg", "space_group": "Pm-3m", "lattice_lengths_A": [4.179, 4.179, 4.179], "face": "(110)", "cells_in_the_ending": 1, "outer_planes_before_relaxing": "SrMg, SrMg at 3.0 Å", "on_the_relaxed_bare_face": "each element's outermost atom lies at a depth of 0.0 Å for Sr and 0.4 Å for Mg", "note": "The lattice lengths are the unstrained crystal's, and the bare levels the strained film's.", "bare_work_function_eV": 2.95}, "fit": "6 cells of SrMg(110) on 17 of Nb₄AlC₃(0001), with [001] along [5-4-10], in 144.7 Å² and 184 atoms; the film is strained by +0.6% and −2.9% in the plane and +0.2% along its normal", "values": {"work_of_separation_J_per_m2": 2.13, "shortest_distance_across_A": 2.91, "contact_potential_eV": -1.64}, "standard_errors": {}, "definitions": {"work_of_separation_J_per_m2": "The energy to part the interface into two relaxed slabs, with the film still strained.", "shortest_distance_across_A": "The shortest distance between an atom of the substrate and one of the film.", "contact_potential_eV": "The film's work function less the substrate's, on the bare faces that join."}, "search": ["the learned potential PET-MAD, with D3's dispersion, relaxed 32 placings of 2 pairs of endings, and has a work of separation of 2.38 J/m² for this one", "Nb₄AlC₃ ends, before relaxing and in one cell of its face, in Nb, C at 1.2 Å, Nb at 2.5 Å", "SrMg ends, before relaxing and in one cell of its face, in SrMg, SrMg at 3.0 Å"], "other_endings": ["in the same DFT with Nb₄AlC₃ ending in Al, Nb at 2.3 Å, which ranks 0.12 J/m² behind: contact potential −1.33 eV and work of separation 2.01 J/m², with a bare work function of 4.28 eV for Nb₄AlC₃ and Mg–Al nearest across (its joined cell's furthest atom, of Al, moved 1.73 Å; less sure, for a rearranged joined cell)"], "bonding": "shortest distance across 2.91 Å (Mg–Nb, the film's atom first); contacts within 1.17 times their covalent radii and 0.7 Å of both atoms' shortest: Mg–Nb 10.4 per nm² at 2.91–3.56 Å, Sr–Nb 7.6 per nm² at 3.16–3.74 Å", "structure": {"cell_A": [[-1.568, 8.146, 0.0], [-17.244, -2.715, 0.0], [0.0, 0.0, 35.84]], "symbols": "Al Nb C Nb C Nb C Nb Al Nb C Nb C Nb C Nb Al Nb C Nb C Nb C Nb Al Nb C Nb C Nb C Nb Al Nb C Nb C Nb C Nb Al Nb C Nb C Nb C Nb Al Nb C Nb C Nb C Nb Al Nb C Nb C Nb C Nb Al Nb C Nb C Nb C Nb Al Nb C Nb C Nb C Nb Al Nb C Nb C Nb C Nb Al Nb C Nb C Nb C Nb Al Nb C Nb C Nb C Nb Al Nb C Nb C Nb C Nb Al Nb C Nb C Nb C Nb Al Nb C Nb C Nb C Nb Al Nb C Nb C Nb C Nb Sr Mg Sr Mg Sr Mg Sr Mg Sr Mg Sr Mg Sr Mg Sr Mg Sr Mg Sr Mg Sr Mg Sr Mg Sr Mg Sr Mg Sr Mg Sr Mg Sr Mg Sr Mg Sr Mg Sr Mg Sr Mg Sr Mg Sr Mg Sr Mg", "substrate_atoms": 136, "positions_from_the_learned_potential_A": [[-14.1, 0.9, 7.09], [-15.68, 0.0, 9.3], [-15.68, 1.81, 10.48], [-14.11, 0.91, 11.78], [-15.68, 0.0, 13.11], [-15.68, 1.81, 14.43], [-14.12, 0.9, 15.75], [-15.67, -0.04, 16.91], [-15.67, 3.62, 7.09], [-17.25, 2.72, 9.3], [-17.25, 4.53, 10.48], [-15.68, 3.62, 11.78], [-17.25, 2.71, 13.11], [-17.24, 4.51, 14.43], [-15.7, 3.62, 15.76], [-17.25, 2.69, 16.96], [-10.97, 0.9, 7.09], [-12.54, 0.0, 9.3], [-12.54, 1.81, 10.48], [-10.98, 0.91, 11.78], [-12.54, -0.0, 13.12], [-12.53, 1.82, 14.44], [-10.95, 0.92, 15.79], [-12.53, 0.04, 16.88], [-12.54, 3.62, 7.09], [-14.11, 2.72, 9.3], [-14.11, 4.53, 10.48], [-12.54, 3.62, 11.78], [-14.11, 2.71, 13.12], [-14.1, 4.53, 14.43], [-12.55, 3.62, 15.77], [-14.16, 2.7, 16.9], [-12.54, -1.81, 7.09], [-15.68, 5.43, 9.3], [-14.11, -0.91, 10.48], [-12.54, -1.81, 11.78], [-15.68, 5.42, 13.12], [-14.12, -0.91, 14.43], [-12.54, -1.79, 15.74], [-15.66, 5.44, 16.91], [-7.83, 0.9, 7.09], [-9.41, 0.0, 9.3], [-9.41, 1.81, 10.48], [-7.84, 0.91, 11.78], [-9.41, 0.01, 13.12], [-9.41, 1.81, 14.45], [-7.85, 0.88, 15.77], [-9.4, -0.04, 16.98], [-9.4, 3.62, 7.09], [-10.98, 2.72, 9.3], [-10.98, 4.53, 10.48], [-9.41, 3.62, 11.78], [-10.97, 2.71, 13.12], [-10.97, 4.52, 14.45], [-9.41, 3.62, 15.79], [-10.99, 2.75, 16.97], [-10.97, 6.33, 7.09], [-12.54, 5.43, 9.3], [-10.98, -0.91, 10.48], [-10.98, 6.34, 11.78], [-12.54, 5.43, 13.12], [-10.96, -0.89, 14.44], [-10.98, 6.31, 15.77], [-12.57, 5.43, 16.93], [-4.7, 0.9, 7.09], [-6.27, 0.0, 9.3], [-6.27, 1.81, 10.48], [-4.71, 0.91, 11.78], [-6.28, -0.0, 13.12], [-6.28, 1.81, 14.42], [-4.69, 0.94, 15.75], [-6.23, 0.02, 16.87], [-6.27, 3.62, 7.09], [-7.84, 2.72, 9.3], [-7.84, 4.53, 10.48], [-6.27, 3.62, 11.78], [-7.84, 2.72, 13.12], [-7.84, 4.53, 14.44], [-6.29, 3.63, 15.74], [-7.85, 2.68, 16.9], [-7.83, 6.33, 7.09], [-9.41, 5.43, 9.3], [-7.84, -0.91, 10.48], [-7.84, 6.34, 11.78], [-9.41, 5.43, 13.12], [-7.86, -0.9, 14.44], [-7.84, 6.35, 15.75], [-9.38, 5.44, 16.94], [-1.56, 0.9, 7.09], [-3.14, 0.0, 9.3], [-3.14, 1.81, 10.48], [-1.57, 0.91, 11.78], [-3.13, 0.0, 13.11], [-3.13, 1.81, 14.44], [-1.56, 0.92, 15.77], [-3.12, 0.03, 16.95], [-3.13, 3.62, 7.09], [-4.71, 2.72, 9.3], [-4.7, 4.53, 10.48], [-3.14, 3.62, 11.78], [-4.7, 2.71, 13.12], [-4.7, 4.53, 14.43], [-3.13, 3.62, 15.78], [-4.73, 2.76, 16.9], [-4.7, 6.33, 7.09], [-6.27, 5.43, 9.3], [-6.27, 7.24, 10.48], [-4.71, 6.34, 11.78], [-6.27, 5.43, 13.12], [-6.26, 7.25, 14.43], [-4.72, 6.36, 15.75], [-6.28, 5.44, 16.92], [-15.67, -1.81, 7.09], [-0.0, 0.0, 9.3], [-17.25, -0.91, 10.48], [-15.68, -1.81, 11.78], [-1.57, 8.14, 13.12], [-17.25, -0.9, 14.44], [-15.68, -1.84, 15.75], [-18.79, 5.39, 16.9], [-17.24, 0.9, 7.09], [-1.57, 2.72, 9.3], [-1.57, 4.53, 10.48], [-17.25, 0.91, 11.78], [-1.57, 2.71, 13.12], [-1.56, 4.52, 14.45], [-17.23, 0.89, 15.76], [-1.57, 2.72, 16.95], [-1.56, 6.33, 7.09], [-3.14, 5.43, 9.3], [-3.14, 7.24, 10.48], [-1.57, 6.34, 11.78], [-3.13, 5.43, 13.12], [-3.14, 7.26, 14.44], [-1.58, 6.32, 15.76], [-3.18, 5.46, 16.9], [-16.26, 2.59, 28.75], [-2.29, 6.89, 28.47], [-1.89, 4.85, 25.67], [-16.65, 4.62, 25.83], [-16.29, 2.61, 22.79], [-2.28, 6.88, 22.76], [-2.14, 4.78, 19.85], [-16.69, 4.32, 19.45], [-10.51, 3.49, 28.75], [-13.78, 5.07, 28.47], [-13.39, 3.04, 25.67], [-10.9, 5.53, 25.83], [-10.47, 3.5, 22.73], [-13.78, 5.07, 22.78], [-13.23, 3.11, 19.9], [-10.94, 5.61, 19.44], [-4.77, 4.4, 28.75], [-8.03, 5.98, 28.47], [-7.64, 3.94, 25.67], [-5.15, 6.43, 25.83], [-4.78, 4.36, 22.75], [-8.03, 5.99, 22.76], [-7.48, 3.95, 19.81], [-5.18, 6.66, 19.46], [-15.48, -1.49, 28.75], [-1.5, 2.81, 28.47], [-1.11, 0.77, 25.67], [-15.86, 0.55, 25.83], [-15.47, -1.46, 22.77], [-1.51, 2.81, 22.77], [-0.79, 0.85, 19.85], [-16.04, 1.17, 19.45], [-9.73, -0.58, 28.75], [-13.0, 1.0, 28.47], [-12.6, -1.04, 25.67], [-10.12, 1.45, 25.83], [-9.77, -0.59, 22.74], [-12.99, 1.04, 22.78], [-12.83, -1.06, 19.83], [-10.1, 1.41, 19.5], [-3.98, 0.32, 28.75], [-7.25, 1.91, 28.47], [-6.86, -0.13, 25.67], [-4.37, 2.36, 25.83], [-3.94, 0.29, 22.79], [-7.26, 1.86, 22.79], [-6.96, -0.17, 19.89], [-4.06, 1.76, 19.47]], "relaxed_positions_A": [[-14.1, 0.9, 7.09], [-15.68, 0.0, 9.3], [-15.68, 1.81, 10.48], [-14.11, 0.91, 11.78], [-15.68, -0.0, 13.1], [-15.68, 1.81, 14.45], [-14.12, 0.9, 15.75], [-15.67, -0.05, 16.9], [-15.67, 3.62, 7.09], [-17.25, 2.72, 9.3], [-17.25, 4.53, 10.48], [-15.68, 3.62, 11.78], [-17.25, 2.71, 13.1], [-17.24, 4.52, 14.44], [-15.69, 3.62, 15.76], [-17.25, 2.71, 16.94], [-10.97, 0.9, 7.09], [-12.54, 0.0, 9.3], [-12.54, 1.81, 10.48], [-10.98, 0.91, 11.78], [-12.54, 0.0, 13.1], [-12.54, 1.82, 14.44], [-10.96, 0.92, 15.77], [-12.54, 0.03, 16.88], [-12.54, 3.62, 7.09], [-14.11, 2.72, 9.3], [-14.11, 4.53, 10.48], [-12.54, 3.62, 11.78], [-14.11, 2.71, 13.1], [-14.1, 4.53, 14.44], [-12.55, 3.62, 15.76], [-14.13, 2.7, 16.89], [-12.54, -1.81, 7.09], [-15.68, 5.43, 9.3], [-14.11, -0.91, 10.48], [-12.54, -1.81, 11.78], [-15.68, 5.43, 13.1], [-14.11, -0.9, 14.43], [-12.54, -1.79, 15.73], [-15.66, 5.44, 16.89], [-7.83, 0.9, 7.09], [-9.41, 0.0, 9.3], [-9.41, 1.81, 10.48], [-7.84, 0.91, 11.78], [-9.41, 0.0, 13.1], [-9.41, 1.81, 14.45], [-7.84, 0.89, 15.76], [-9.4, -0.03, 16.94], [-9.4, 3.62, 7.09], [-10.98, 2.72, 9.3], [-10.98, 4.53, 10.48], [-9.41, 3.62, 11.78], [-10.97, 2.71, 13.1], [-10.97, 4.52, 14.45], [-9.41, 3.62, 15.77], [-10.99, 2.73, 16.94], [-10.97, 6.33, 7.09], [-12.54, 5.43, 9.3], [-10.98, -0.91, 10.48], [-10.98, 6.34, 11.78], [-12.54, 5.43, 13.1], [-10.97, -0.9, 14.44], [-10.97, 6.32, 15.76], [-12.56, 5.44, 16.9], [-4.7, 0.9, 7.09], [-6.27, 0.0, 9.3], [-6.27, 1.81, 10.48], [-4.71, 0.91, 11.78], [-6.27, 0.0, 13.1], [-6.27, 1.81, 14.43], [-4.69, 0.92, 15.76], [-6.25, 0.01, 16.88], [-6.27, 3.62, 7.09], [-7.84, 2.72, 9.3], [-7.84, 4.53, 10.48], [-6.27, 3.62, 11.78], [-7.84, 2.71, 13.1], [-7.84, 4.53, 14.44], [-6.29, 3.63, 15.74], [-7.84, 2.68, 16.89], [-7.83, 6.33, 7.09], [-9.41, 5.43, 9.3], [-7.84, -0.91, 10.48], [-7.84, 6.34, 11.78], [-9.41, 5.43, 13.1], [-7.84, -0.9, 14.45], [-7.83, 6.34, 15.75], [-9.39, 5.42, 16.91], [-1.56, 0.9, 7.09], [-3.14, 0.0, 9.3], [-3.14, 1.81, 10.48], [-1.57, 0.91, 11.78], [-3.14, 0.0, 13.1], [-3.13, 1.81, 14.45], [-1.56, 0.91, 15.76], [-3.13, 0.02, 16.93], [-3.13, 3.62, 7.09], [-4.71, 2.72, 9.3], [-4.7, 4.53, 10.48], [-3.14, 3.62, 11.78], [-4.7, 2.72, 13.1], [-4.7, 4.53, 14.43], [-3.13, 3.62, 15.76], [-4.73, 2.75, 16.89], [-4.7, 6.33, 7.09], [-6.27, 5.43, 9.3], [-6.27, 7.24, 10.48], [-4.71, 6.34, 11.78], [-6.27, 5.43, 13.1], [-6.27, 7.25, 14.44], [-4.71, 6.35, 15.74], [-6.28, 5.43, 16.9], [-15.67, -1.81, 7.09], [-0.0, 0.0, 9.3], [-17.25, -0.91, 10.48], [-15.68, -1.81, 11.78], [-1.57, 8.14, 13.1], [-17.24, -0.9, 14.44], [-15.67, -1.83, 15.74], [-18.8, 5.4, 16.89], [-17.24, 0.9, 7.09], [-1.57, 2.72, 9.3], [-1.57, 4.53, 10.48], [-17.25, 0.91, 11.78], [-1.57, 2.72, 13.1], [-1.56, 4.52, 14.45], [-17.24, 0.9, 15.77], [-1.57, 2.71, 16.93], [-1.56, 6.33, 7.09], [-3.14, 5.43, 9.3], [-3.14, 7.24, 10.48], [-1.57, 6.34, 11.78], [-3.14, 5.43, 13.1], [-3.14, 7.25, 14.44], [-1.57, 6.32, 15.76], [-3.17, 5.45, 16.89], [-16.25, 2.59, 28.77], [-2.27, 6.88, 28.5], [-1.88, 4.85, 25.7], [-16.64, 4.62, 25.86], [-16.28, 2.62, 22.82], [-2.27, 6.87, 22.84], [-2.16, 4.79, 19.94], [-16.65, 4.3, 19.5], [-10.5, 3.49, 28.77], [-13.77, 5.07, 28.5], [-13.38, 3.04, 25.7], [-10.89, 5.52, 25.86], [-10.48, 3.51, 22.74], [-13.77, 5.09, 22.81], [-13.29, 3.13, 19.96], [-10.96, 5.68, 19.5], [-4.76, 4.4, 28.77], [-8.02, 5.98, 28.5], [-7.63, 3.94, 25.7], [-5.14, 6.43, 25.86], [-4.78, 4.35, 22.82], [-8.02, 5.97, 22.82], [-7.5, 3.91, 19.9], [-5.14, 6.66, 19.51], [-15.47, -1.49, 28.77], [-1.49, 2.81, 28.5], [-1.1, 0.77, 25.7], [-15.85, 0.55, 25.86], [-15.45, -1.45, 22.84], [-1.49, 2.8, 22.81], [-0.76, 0.79, 19.95], [-16.1, 1.14, 19.52], [-9.72, -0.58, 28.77], [-12.99, 1.0, 28.5], [-12.59, -1.04, 25.7], [-10.11, 1.45, 25.86], [-9.75, -0.58, 22.75], [-12.98, 1.05, 22.84], [-12.82, -0.99, 19.92], [-10.08, 1.39, 19.53], [-3.97, 0.32, 28.77], [-7.24, 1.91, 28.5], [-6.84, -0.13, 25.7], [-4.36, 2.36, 25.86], [-3.93, 0.27, 22.82], [-7.26, 1.87, 22.84], [-6.84, -0.19, 19.98], [-4.0, 1.75, 19.52]], "largest_force_eV_per_A": 0.031}, "run_times": ["structure search with the learned potential PET-MAD and D3 (184 atoms): 172 s on 16 vCPUs (Intel Xeon).", "r²SCAN+rVV10 relaxation of a slab in our DFT code, 3 runs (136 to 184 atoms): 203 to 1,012 s each on 16 vCPUs (Intel Xeon).", "r²SCAN+rVV10 single point of a slab in our DFT code, 4 runs (136 to 184 atoms): 82 to 505 s each on 16 vCPUs (AMD EPYC, Intel Xeon).", "r²SCAN+rVV10 relaxation of a slab in our DFT code (48 atoms): 95 s on 16 vCPUs (Intel Xeon).", "r²SCAN+rVV10 single point of a slab in our DFT code (48 atoms): 207 s on 16 vCPUs (Intel Xeon).", "r²SCAN+rVV10 relaxation of a slab in our DFT code (184 atoms): 3,612 s on 16 vCPUs (Intel Xeon)."]}